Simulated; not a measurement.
{"formula": "NiSe2O5", "space_group": "Pbcn", "property": "effective masses", "method": {"name": "r²SCAN+U without spin–orbit coupling or phonons, as the bare bands' conductivity masses, averaged over each edge's carriers at 300 K", "program": "The DFT code and BoltzTraP2 26.3.1", "known_error": "We have no test on magnets, whose masses depend strongly on the functional and the U."}, "notes": ["A carrier's mass is the harmonic mean over directions.", "The distance to the next band is the least at one k-point, among the states within 0.1 eV of the edge.", "The moments are held in their order, which a real crystal may have lost at 300 K. Another order, even of nearly the same energy, can halve or double a heavy mass.", "These masses can depend strongly on the U, and with the same U two codes differed by a quarter in one of our tests. Real carriers in such a crystal may hop as small polarons, which are left out.", "The remaining notes are on the crystal's structure and ground state.", "In our tests on oxides of divalent Mn or Ni, the gap in r²SCAN with a U was mostly too narrow, by up to 1.8 eV.", "r²SCAN+U can choose the wrong magnetic order, or give one to a crystal that really has none."], "values": {"electron_mass_mₑ": 1.3, "electron_masses_by_direction_mₑ": {"along c": 1.1, "along a": 1.4, "along b": 1.4}, "electron_density_of_states_mass_mₑ": 1.2, "effective_density_of_conduction_states_at_300_K_per_cm3": 3.4e+19, "conduction_bottom_at": "Γ", "distance_to_the_next_conduction_band_of_its_spin_eV": 0.28, "hole_mass_mₑ": 1.3, "hole_masses_by_direction_mₑ": {"along c": 0.63, "along b": 2.2, "along a": 3.0}, "hole_density_of_states_mass_mₑ": 1.5, "effective_density_of_valence_states_at_300_K_per_cm3": 4.7e+19, "valence_top_at": "Γ", "distance_to_the_next_valence_band_of_its_spin_eV": 0.15}, "structure": {"cell": {"a": 6.803, "b": 10.342, "c": 5.979}, "sites": [["Ni", "4c", 0, 0.0632, 0.25], ["Se", "8d", 0.1327, 0.3454, 0.0263], ["O", "4c", 0, 0.4302, 0.25], ["O", "8d", 0.1555, 0.069, 0.5478], ["O", "8d", 0.1929, 0.2063, 0.1514]], "relaxed_in": "r²SCAN+U (U = 2.4 eV on Ni)", "starting_structure": "a calculated one from the Open Quantum Materials Database"}, "ground_state": {"method": "r²SCAN+U", "program": "dft", "energy_above_hull_meV_per_atom": 0, "magnetic_order": "antiferromagnetic"}, "run_times": {"this_property": ["r²SCAN+U single point with band energies, 5 runs (32 atoms, 90 k-points, spin-polarised): from 34 s (bands at 30 k-points) to 8.8 min (bands at 320 k-points) on 16 vCPUs, summing to 21 min.", "BoltzTraP2, band interpolation and Boltzmann transport (32 atoms, 16 bands, 305 irreducible k-points): 4 s on 4 vCPUs (Intel Xeon).", "Together these used 5.5 vCPU-hours."]}}